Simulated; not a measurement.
{"formula": "C10H20N2O3", "space_group": "P1", "property": "electric field gradients and quadrupole couplings", "method": {"name": "r²SCAN+rVV10", "program": "dft", "known_error": "In our tests on 74 crystals, 83 quadrupole couplings of various elements lay typically 10% from the measured ones, and within 25% four times in five, though small ones can be far off."}, "notes": ["The gradients are for atoms at rest. Vzz is the tensor's principal value of largest size. A coupling is the size of eQVzz/h, for the isotope's tabulated quadrupole moment Q (Stone, IAEA, INDC(NDS)-0833, 2021). A site's number counts its element's sites in the structure's order.", "Our tests had no ²H, and no ¹⁴N in a molecule. Where water or a CH₃, NH₃ or NH₄ group turns, a measured coupling is an average, and can be far smaller.", "The remaining notes are on the crystal's structure and ground state.", "In a crystal of molecules, the gap in r²SCAN+rVV10 was typically 35 to 45% narrower than by G₀W₀ in our tests."], "caution": "Some of these results are doubtful; see the notes after them.", "structure": {"cell": {"a": 5.031, "b": 9.677, "c": 12.221, "alpha": 77.89, "beta": 83.01, "gamma": 89.89}, "sites": [["C", "1a", 0, 0, 0], ["C", "1a", 0.0669, 0.8418, 0.5535], ["C", "1a", 0.0453, 0.1072, 0.0698], ["C", "1a", 0.1921, 0.0618, 0.4157], ["C", "1a", 0.1979, 0.2955, 0.8978], ["C", "1a", 0.2061, 0.8364, 0.8893], ["C", "1a", 0.369, 0.1183, 0.489], ["C", "1a", 0.3486, 0.9919, 0.3285], ["C", "1a", 0.5209, 0.512, 0.3332], ["C", "1a", 0.5275, 0.678, 0.1418], ["C", "1a", 0.6684, 0.14, 0.7131], ["C", "1a", 0.6921, 0.5901, 0.7846], ["C", "1a", 0.6912, 0.5995, 0.2309], ["C", "1a", 0.7907, 0.5313, 0.5914], ["C", "1a", 0.849, 0.3781, 0.6347], ["C", "1a", 0.8044, 0.4125, 0.1262], ["C", "1a", 0.8677, 0.6235, 0.6717], ["C", "1a", 0.8724, 0.7037, 0.266], ["C", "1a", 1.0233, 0.18, 0.3599], ["C", "1a", 0.9985, 0.2573, 0.0038], ["H", "1a", 0.1477, 0.7297, 0.9371], ["H", "1a", 0.1513, 0.2541, 0.2956], ["H", "1a", 0.0613, 0.8707, 0.8301], ["H", "1a", 0.1683, 0.4027, 0.852], ["H", "1a", 0.1759, 0.2243, 0.8411], ["H", "1a", 0.2049, 0.3886, 0.0866], ["H", "1a", 0.2454, 0.1516, 0.5581], ["H", "1a", 0.2118, 0.9393, 0.2865], ["H", "1a", 0.2481, 0.1026, 0.0936], ["H", "1a", 0.4041, 0.8328, 0.8431], ["H", "1a", 0.4023, 0.2888, 0.9199], ["H", "1a", 0.4006, 0.9597, 0.9816], ["H", "1a", 0.4115, 0.5824, 0.381], ["H", "1a", 0.378, 0.4438, 0.3084], ["H", "1a", 0.513, 0.0414, 0.5214], ["H", "1a", 0.4784, 0.2119, 0.4386], ["H", "1a", 0.4374, 0.7686, 0.171], ["H", "1a", 0.3687, 0.6118, 0.1255], ["H", "1a", 0.4847, 0.915, 0.3677], ["H", "1a", 0.4635, 0.0731, 0.2647], ["H", "1a", 0.4511, 0.3239, 0.6528], ["H", "1a", 0.4723, 0.0878, 0.7264], ["H", "1a", 0.4827, 0.6118, 0.7732], ["H", "1a", 0.5801, 0.5466, 0.579], ["H", "1a", 0.6487, 0.4474, 0.3887], ["H", "1a", 0.6581, 0.7197, 0.0638], ["H", "1a", 0.6677, 0.8041, 0.5965], ["H", "1a", 0.7038, 0.4787, 0.8247], ["H", "1a", 0.7462, 0.1266, 0.7941], ["H", "1a", 0.7538, 0.6536, 0.8416], ["H", "1a", 0.7525, 0.7694, 0.3144], ["H", "1a", 0.8032, 0.0896, 0.6571], ["H", "1a", 0.9136, 0.5662, 0.5101], ["H", "1a", 0.7939, 0.2604, 0.9822], ["H", "1a", 0.8677, 0.1386, 0.3199], ["H", "1a", 0.9283, 0.2364, 0.4222], ["H", "1a", 1.0172, 0.648, 0.3177], ["H", "1a", 0.9816, 0.7717, 0.1916], ["H", "1a", 0.9019, 0.0834, 0.1462], ["H", "1a", 1.0773, 0.6054, 0.6837], ["O", "1a", 0.0815, 0.3395, 0.6447], ["O", "1a", 0.298, 0.802, 0.5567], ["O", "1a", 0.571, 0.3769, 0.1246], ["O", "1a", 0.7737, 0.9778, 0.9761], ["O", "1a", 0.8848, 0.5084, 0.1816], ["O", "1a", 0.9908, 0.9605, 0.4872], ["N", "1a", 0.2173, 0.935, 0.9629], ["N", "1a", 0.6384, 0.2882, 0.6635], ["N", "1a", 0.8502, 0.772, 0.6183], ["N", "1a", 1.0195, 0.3612, 0.0722]], "relaxed_in": "r²SCAN+rVV10", "starting_structure": "a measured one from the Crystallography Open Database"}, "values": {"sites": {"C1": {"Vzz_1e21_V_per_m2": 3.52, "asymmetry": 0.43}, "C2": {"Vzz_1e21_V_per_m2": -2.37, "asymmetry": 0.99}, "C3": {"Vzz_1e21_V_per_m2": -0.6, "asymmetry": 0.58}, "C4": {"Vzz_1e21_V_per_m2": 4.99, "asymmetry": 0.07}, "C5": {"Vzz_1e21_V_per_m2": 0.69, "asymmetry": 0.41}, "C6": {"Vzz_1e21_V_per_m2": 2.94, "asymmetry": 0.16}, "C7": {"Vzz_1e21_V_per_m2": 0.85, "asymmetry": 0.56}, "C8": {"Vzz_1e21_V_per_m2": 0.66, "asymmetry": 0.83}, "C9": {"Vzz_1e21_V_per_m2": 0.66, "asymmetry": 0.74}, "C10": {"Vzz_1e21_V_per_m2": 0.82, "asymmetry": 0.7}, "C11": {"Vzz_1e21_V_per_m2": 3.07, "asymmetry": 0.06}, "C12": {"Vzz_1e21_V_per_m2": 0.54, "asymmetry": 0.35}, "C13": {"Vzz_1e21_V_per_m2": 4.86, "asymmetry": 0.03}, "C14": {"Vzz_1e21_V_per_m2": -0.64, "asymmetry": 0.44}, "C15": {"Vzz_1e21_V_per_m2": 3.48, "asymmetry": 0.41}, "C16": {"Vzz_1e21_V_per_m2": -2.29, "asymmetry": 0.93}, "C17": {"Vzz_1e21_V_per_m2": 2.71, "asymmetry": 0.57}, "C18": {"Vzz_1e21_V_per_m2": 0.58, "asymmetry": 0.2}, "C19": {"Vzz_1e21_V_per_m2": 0.61, "asymmetry": 0.42}, "C20": {"Vzz_1e21_V_per_m2": 2.69, "asymmetry": 0.56}, "H1": {"Vzz_1e21_V_per_m2": 2.71, "asymmetry": 0.07, "isotope": "2H", "quadrupole_coupling_size_MHz": 0.187, "highest_NQR_line_MHz": 0.143}, "H2": {"Vzz_1e21_V_per_m2": 2.78, "asymmetry": 0.03, "isotope": "2H", "quadrupole_coupling_size_MHz": 0.192, "highest_NQR_line_MHz": 0.146}, "H3": {"Vzz_1e21_V_per_m2": 2.74, "asymmetry": 0.07, "isotope": "2H", "quadrupole_coupling_size_MHz": 0.19, "highest_NQR_line_MHz": 0.145}, "H4": {"Vzz_1e21_V_per_m2": 2.85, "asymmetry": 0.03, "isotope": "2H", "quadrupole_coupling_size_MHz": 0.197, "highest_NQR_line_MHz": 0.149}, "H5": {"Vzz_1e21_V_per_m2": 2.82, "asymmetry": 0.05, "isotope": "2H", "quadrupole_coupling_size_MHz": 0.195, "highest_NQR_line_MHz": 0.148}, "H6": {"Vzz_1e21_V_per_m2": 3.27, "asymmetry": 0.2, "isotope": "2H", "quadrupole_coupling_size_MHz": 0.226, "highest_NQR_line_MHz": 0.181}, "H7": {"Vzz_1e21_V_per_m2": 2.73, "asymmetry": 0.05, "isotope": "2H", "quadrupole_coupling_size_MHz": 0.189, "highest_NQR_line_MHz": 0.144}, "H8": {"Vzz_1e21_V_per_m2": 2.81, "asymmetry": 0.03, "isotope": "2H", "quadrupole_coupling_size_MHz": 0.194, "highest_NQR_line_MHz": 0.147}, "H9": {"Vzz_1e21_V_per_m2": 2.7, "asymmetry": 0.03, "isotope": "2H", "quadrupole_coupling_size_MHz": 0.187, "highest_NQR_line_MHz": 0.141}, "H10": {"Vzz_1e21_V_per_m2": 2.79, "asymmetry": 0.07, "isotope": "2H", "quadrupole_coupling_size_MHz": 0.193, "highest_NQR_line_MHz": 0.148}, "H11": {"Vzz_1e21_V_per_m2": 2.8, "asymmetry": 0.03, "isotope": "2H", "quadrupole_coupling_size_MHz": 0.193, "highest_NQR_line_MHz": 0.147}, "H12": {"Vzz_1e21_V_per_m2": 3.16, "asymmetry": 0.2, "isotope": "2H", "quadrupole_coupling_size_MHz": 0.218, "highest_NQR_line_MHz": 0.174}, "H13": {"Vzz_1e21_V_per_m2": 2.79, "asymmetry": 0.02, "isotope": "2H", "quadrupole_coupling_size_MHz": 0.193, "highest_NQR_line_MHz": 0.146}, "H14": {"Vzz_1e21_V_per_m2": 2.83, "asymmetry": 0.02, "isotope": "2H", "quadrupole_coupling_size_MHz": 0.196, "highest_NQR_line_MHz": 0.148}, "H15": {"Vzz_1e21_V_per_m2": 2.84, "asymmetry": 0.03, "isotope": "2H", "quadrupole_coupling_size_MHz": 0.196, "highest_NQR_line_MHz": 0.149}, "H16": {"Vzz_1e21_V_per_m2": 2.84, "asymmetry": 0.04, "isotope": "2H", "quadrupole_coupling_size_MHz": 0.196, "highest_NQR_line_MHz": 0.149}, "H17": {"Vzz_1e21_V_per_m2": 2.83, "asymmetry": 0.04, "isotope": "2H", "quadrupole_coupling_size_MHz": 0.195, "highest_NQR_line_MHz": 0.148}, "H18": {"Vzz_1e21_V_per_m2": 2.82, "asymmetry": 0.03, "isotope": "2H", "quadrupole_coupling_size_MHz": 0.195, "highest_NQR_line_MHz": 0.148}, "H19": {"Vzz_1e21_V_per_m2": 2.84, "asymmetry": 0.03, "isotope": "2H", "quadrupole_coupling_size_MHz": 0.197, "highest_NQR_line_MHz": 0.149}, "H20": {"Vzz_1e21_V_per_m2": 2.78, "asymmetry": 0.02, "isotope": "2H", "quadrupole_coupling_size_MHz": 0.192, "highest_NQR_line_MHz": 0.145}, "H21": {"Vzz_1e21_V_per_m2": 3.16, "asymmetry": 0.2, "isotope": "2H", "quadrupole_coupling_size_MHz": 0.219, "highest_NQR_line_MHz": 0.175}, "H22": {"Vzz_1e21_V_per_m2": 2.82, "asymmetry": 0.07, "isotope": "2H", "quadrupole_coupling_size_MHz": 0.195, "highest_NQR_line_MHz": 0.15}, "H23": {"Vzz_1e21_V_per_m2": 2.79, "asymmetry": 0.02, "isotope": "2H", "quadrupole_coupling_size_MHz": 0.193, "highest_NQR_line_MHz": 0.146}, "H24": {"Vzz_1e21_V_per_m2": 2.67, "asymmetry": 0.03, "isotope": "2H", "quadrupole_coupling_size_MHz": 0.185, "highest_NQR_line_MHz": 0.14}, "H25": {"Vzz_1e21_V_per_m2": 2.82, "asymmetry": 0.02, "isotope": "2H", "quadrupole_coupling_size_MHz": 0.195, "highest_NQR_line_MHz": 0.147}, "H26": {"Vzz_1e21_V_per_m2": 2.78, "asymmetry": 0.04, "isotope": "2H", "quadrupole_coupling_size_MHz": 0.192, "highest_NQR_line_MHz": 0.146}, "H27": {"Vzz_1e21_V_per_m2": 3.26, "asymmetry": 0.19, "isotope": "2H", "quadrupole_coupling_size_MHz": 0.225, "highest_NQR_line_MHz": 0.179}, "H28": {"Vzz_1e21_V_per_m2": 2.82, "asymmetry": 0.03, "isotope": "2H", "quadrupole_coupling_size_MHz": 0.195, "highest_NQR_line_MHz": 0.147}, "H29": {"Vzz_1e21_V_per_m2": 2.71, "asymmetry": 0.07, "isotope": "2H", "quadrupole_coupling_size_MHz": 0.187, "highest_NQR_line_MHz": 0.144}, "H30": {"Vzz_1e21_V_per_m2": 2.82, "asymmetry": 0.02, "isotope": "2H", "quadrupole_coupling_size_MHz": 0.195, "highest_NQR_line_MHz": 0.147}, "H31": {"Vzz_1e21_V_per_m2": 2.83, "asymmetry": 0.03, "isotope": "2H", "quadrupole_coupling_size_MHz": 0.196, "highest_NQR_line_MHz": 0.148}, "H32": {"Vzz_1e21_V_per_m2": 2.74, "asymmetry": 0.07, "isotope": "2H", "quadrupole_coupling_size_MHz": 0.189, "highest_NQR_line_MHz": 0.145}, "H33": {"Vzz_1e21_V_per_m2": 2.76, "asymmetry": 0.03, "isotope": "2H", "quadrupole_coupling_size_MHz": 0.191, "highest_NQR_line_MHz": 0.144}, "H34": {"Vzz_1e21_V_per_m2": 2.69, "asymmetry": 0.04, "isotope": "2H", "quadrupole_coupling_size_MHz": 0.186, "highest_NQR_line_MHz": 0.141}, "H35": {"Vzz_1e21_V_per_m2": 2.84, "asymmetry": 0.03, "isotope": "2H", "quadrupole_coupling_size_MHz": 0.196, "highest_NQR_line_MHz": 0.148}, "H36": {"Vzz_1e21_V_per_m2": 2.81, "asymmetry": 0.03, "isotope": "2H", "quadrupole_coupling_size_MHz": 0.194, "highest_NQR_line_MHz": 0.147}, "H37": {"Vzz_1e21_V_per_m2": 2.83, "asymmetry": 0.02, "isotope": "2H", "quadrupole_coupling_size_MHz": 0.196, "highest_NQR_line_MHz": 0.148}, "H38": {"Vzz_1e21_V_per_m2": 2.81, "asymmetry": 0.03, "isotope": "2H", "quadrupole_coupling_size_MHz": 0.194, "highest_NQR_line_MHz": 0.147}, "H39": {"Vzz_1e21_V_per_m2": 2.78, "asymmetry": 0.02, "isotope": "2H", "quadrupole_coupling_size_MHz": 0.192, "highest_NQR_line_MHz": 0.145}, "H40": {"Vzz_1e21_V_per_m2": 2.68, "asymmetry": 0.03, "isotope": "2H", "quadrupole_coupling_size_MHz": 0.185, "highest_NQR_line_MHz": 0.14}, "O1": {"Vzz_1e21_V_per_m2": -14.1, "asymmetry": 0.43, "isotope": "17O", "quadrupole_coupling_size_MHz": 8.71, "highest_NQR_line_MHz": 2.53}, "O2": {"Vzz_1e21_V_per_m2": -13.3, "asymmetry": 0.57, "isotope": "17O", "quadrupole_coupling_size_MHz": 8.24, "highest_NQR_line_MHz": 2.34}, "O3": {"Vzz_1e21_V_per_m2": -13.0, "asymmetry": 0.63, "isotope": "17O", "quadrupole_coupling_size_MHz": 8.07, "highest_NQR_line_MHz": 2.27}, "O4": {"Vzz_1e21_V_per_m2": -14.1, "asymmetry": 0.42, "isotope": "17O", "quadrupole_coupling_size_MHz": 8.74, "highest_NQR_line_MHz": 2.54}, "O5": {"Vzz_1e21_V_per_m2": 16.7, "asymmetry": 0.54, "isotope": "17O", "quadrupole_coupling_size_MHz": 10.3, "highest_NQR_line_MHz": 2.95}, "O6": {"Vzz_1e21_V_per_m2": 16.3, "asymmetry": 0.49, "isotope": "17O", "quadrupole_coupling_size_MHz": 10.1, "highest_NQR_line_MHz": 2.91}, "N1": {"Vzz_1e21_V_per_m2": -7.07, "asymmetry": 0.38, "Vzz_axis": "at 89° to the line to its nearest atom, an H", "isotope": "14N", "quadrupole_coupling_size_MHz": 3.49, "highest_NQR_line_MHz": 2.95}, "N2": {"Vzz_1e21_V_per_m2": -6.97, "asymmetry": 0.37, "Vzz_axis": "at 90° to the line to its nearest atom, an H", "isotope": "14N", "quadrupole_coupling_size_MHz": 3.45, "highest_NQR_line_MHz": 2.9}, "N3": {"Vzz_1e21_V_per_m2": -8.79, "asymmetry": 0.24, "Vzz_axis": "at 79° to the line to its nearest atom, an H", "isotope": "14N", "quadrupole_coupling_size_MHz": 4.34, "highest_NQR_line_MHz": 3.52}, "N4": {"Vzz_1e21_V_per_m2": -8.96, "asymmetry": 0.24, "Vzz_axis": "at 87° to the line to its nearest atom, an H", "isotope": "14N", "quadrupole_coupling_size_MHz": 4.43, "highest_NQR_line_MHz": 3.59}}}, "ground_state": {"method": "r²SCAN+rVV10", "program": "dft", "energy_above_hull_meV_per_atom": 94, "magnetic_order": "none"}, "notes_on_the_results": {"notes": ["By Löwdin's projections, N1's p orbital along the axis of Vzz holds 1.60 electrons, and the two across it 1.24 each on average; N3's p orbital along the axis of Vzz holds 1.66 electrons, and the two across it 1.22 each on average; N4's p orbital along the axis of Vzz holds 1.65 electrons, and the two across it 1.23 each on average. These counts move charge from anions to cations, so they compare only between sites with like neighbours, and to about 0.03 electron. In our tests such counts followed large changes of a gradient, but not always those of about 10%.", "Where the asymmetry is near 1, Vzz's sign and axis say little.", "The remaining notes are on the crystal's structure and ground state.", "The crystal's relaxation moved far from the starting structure.", "Its volume ends 12% smaller and its cell's c ends 11% shorter than in the measured structure from which it began. The calculation leaves out thermal and zero-point expansion."]}, "run_times": {"this_property": ["r²SCAN+rVV10 single point with electric field gradients (70 atoms, 84 k-points): 36 s on 16 vCPUs (AMD EPYC).", "r²SCAN+rVV10 single point (70 atoms, 84 k-points): 61 s on 16 vCPUs (AMD EPYC).", "Together these used 26 vCPU-minutes."]}}